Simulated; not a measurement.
{"formula": "Hf5Ru4Au", "space_group": "P4/mmm", "property": "orbital make-up of the electronic states", "method": {"name": "r²SCAN, with Löwdin's projections of the states", "program": "our DFT code", "known_error": "In our tests on 61 crystals, our DFT code and VASP agreed within 0.05 eV on a centre and 1 point on a share nine times in ten, but another choice of orbitals often changes a share by 10 to 60% of itself, and typically moves a centre by 0.1 eV, or by 0.3 for an early metal's d and 0.7 for a metal's p."}, "notes": ["Our DFT code projects the states on free atoms' orbitals, made orthogonal by Löwdin's method, and our own script averages over energy, so counts and shares are approximate.", "A shell's centre is the mean energy of the middle 80% of its filled states, over all its element's atoms, and its marks are the means around their 10% and 90% points. Its count includes its share of the bonds, so a formally empty shell has one too.", "Energies are from the Fermi level, and states are counted down to −12 eV, or −17 for Hf 5d. A shell may have gaps between its marks, so its centre is a mean and needn't be a level. Weight in a distant band can pull a mark far out, and the centre too.", "Densities of states are of both spins, and are converged to about 5%, except beside narrow peaks and in dips. Those at the Fermi level are averaged over about 0.1 eV, so beside a steep edge they take in its tail.", "The rest of the states lies in shells that aren't named, such as most elements' outer s, or in no orbital, as between the atoms. Most metals' empty p shells aren't projected on, so their neighbours' counts and shares take in part of that weight.", "These states are calculated without spin–orbit coupling, which would split Au 5d and Hf 5d."], "values": {"filled_shells": {"Hf 5d": {"electrons_per_atom": 2.9, "centre_eV": -3.0, "lower_mark_eV": -5.2, "upper_mark_eV": -0.8}, "Ru 4d": {"electrons_per_atom": 7.4, "centre_eV": -2.9, "lower_mark_eV": -4.5, "upper_mark_eV": -1.6}, "Au 5d": {"electrons_per_atom": 9.5, "centre_eV": -5.43, "lower_mark_eV": -6.3, "upper_mark_eV": -3.7}}, "states_at_the_fermi_level_per_eV_per_atom": 0.32, "mean_states_per_eV_per_atom_in_ranges_from_the_fermi_level": {"−1.5 to 0 eV": 0.44, "−0.3 to 0 eV": 0.35, "0 to 0.3 eV": 0.3, "0 to 1.5 eV": 0.78}, "shares_at_the_fermi_level_percent": {"Hf 5d": 58, "Ru 4d": 19, "Au 5d": 3, "the rest": 20}, "states_at_the_fermi_level_per_eV_per_atom_of_its_element": {"Hf 5d": 0.37, "Ru 4d": 0.15, "Au 5d": 0.11}}, "structure": {"cell": {"a": 3.219, "c": 16.79}, "sites": [["Hf", "1a", 0, 0, 0], ["Hf", "2g", 0, 0, 0.1931], ["Hf", "2g", 0, 0, 0.3876], ["Ru", "2h", 0.5, 0.5, 0.0966], ["Ru", "2h", 0.5, 0.5, 0.2908], ["Au", "1d", 0.5, 0.5, 0.5]], "relaxed_in": "r²SCAN", "starting_structure": "a calculated one from the Alexandria database"}, "ground_state": {"method": "r²SCAN", "program": "our DFT code", "energy_above_hull_meV_per_atom": 39, "magnetic_order": "none"}, "notes_on_the_results": {"notes": ["Within 1.5 eV of the Fermi level the density of states, per eV and atom and averaged over about 0.1 eV, is highest (1.13) at +1.25 eV. Within 1.5 eV of the Fermi level it is lowest (0.30) at +0.20 eV."]}, "run_times": {"this_property": ["Our DFT code, r²SCAN single point with density of states (10 atoms, 363 k-points, 1,600-point k-mesh for the density of states): 22 s on 16 vCPUs (AMD EPYC)."]}}